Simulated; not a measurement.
{"formula": "Ba2Pd6As3", "space_group": "P-62m", "property": "optical response and colour of a metal", "method": {"name": "r²SCAN", "program": "dft", "known_error": "In our tests on 21 metals, its reflectance near 633 nm missed the measured one by 4 percentage points in the median, but by 19 to 28 in copper, TiN and AuAl₂, and in an earlier test by 38 in VN."}, "notes": ["The spectrum is that of independent particles, without local fields or spin–orbit coupling. The free electrons' damping isn't calculated, but taken as 0.1 eV. The transitions between bands are smeared by 0.1 eV, and their lifetimes, which would smooth peaks and dips, are left out.", "A reflectance is a flat surface's at normal incidence, and the colour is that of its mirror reflection in daylight. They and ε are means over polarisations. The film is free-standing and has that mean ε, and the sunlight is AM1.5G. The sphere is far smaller than the wavelength, and a value for a range is a mean over photon energy. The dip is the lowest clear local minimum from 390 to 750 nm, and its place is only rough.", "The lowest plasmon is taken as the first energy at which ε₁ rises through zero with an ε₂ under 2, or under 5 if that zero is sharp. The strongest peak of energy loss can lie far higher. Over 8 eV ε₁ often grazes zero, so the plasmon can be many eV wide, and another zero could have counted. Its energy hasn't been tested against measurement."], "values": {"unscreened_plasma_energy_of_free_electrons_eV": 2.44, "least_unscreened_plasma_energy_over_polarisations_eV": 2.3, "polarisation_of_plasmon_and_onset": "along c", "lowest_plasmon_eV": 11.07, "interband_onset_eV": null, "reflectance_percent": {"450 nm": 50, "550 nm": 46, "633 nm": 50, "650 nm": 50}, "permittivity_at_633_nm": {"ε1": 0.8, "ε2": 16}, "dip_in_reflectance": {"wavelength_nm": 560, "reflectance_percent": 46}, "interband_ε2": {"0.5 eV": 40, "0.75 eV": 37, "1 eV": 25, "1.25 eV": 23, "1.5 eV": 20, "2 eV": 16, "3 eV": 10, "5 eV": 4.8}, "colour_CIELAB": {"L*": 74, "a*": 4, "b*": -3, "C*": 5}, "sunlight_absorbed_by_an_opaque_piece_percent": 48, "daylight_through_a_10_nm_film_percent": 30, "width_of_hyperbolic_range_eV": 0.0, "absorption_of_a_small_sphere_in_water_um2_per_um3": {"400 to 700 nm": 19, "700 to 1350 nm": 5.7}, "mean_interband_ε2_from_800_to_2500_nm": 28}, "structure": {"cell": {"a": 7.658, "c": 4.494}, "sites": [["Ba", "2c", "1/3", "2/3", 0], ["Pd", "3f", 0.2034, 0, 0], ["Pd", "3g", 0.7121, 0, 0.5], ["As", "3g", 0.3544, 0, 0.5]], "relaxed_in": "r²SCAN", "starting_structure": "a calculated one from the Alexandria database"}, "ground_state": {"method": "r²SCAN", "program": "dft", "energy_above_hull_meV_per_atom": 52, "magnetic_order": "none"}, "notes_on_the_results": {"notes": ["The free electrons' plasma energy is 2.44 eV (2.3 across c and 2.7 along c). The plasmon is given for light polarised along c, where the crystal conducts best. That polarisation's ε₁ first rises through zero at 0.53 eV, but with an ε₂ of 27 that is too damped to count as a plasmon. The lowest zero that is sharp, or has little loss, is the plasmon at 11.07 eV.", "For light polarised along c, the ε₂ of the transitions between bands is already over 1 at 0.3 eV, the lowest energy that is looked at, so no onset is given. A clear window, in which it stays under 1 just above the plasmon, is looked for only where the plasmon lies under 5 eV.", "At 633 nm, by axis, ε is −0.64 + 15i across c and 3.7 + 19i along c.", "Between 0.5 and 5 eV, a small sphere of it in water absorbs with its most prominent peak at 4.16 eV, where its cross-section for each volume is 54 μm² per μm³ and ε is −0.67 + 5.2i for the polarisation that absorbs most. The sphere's plasmon needs ε₁ near −3.5 and a small ε₂.", "From 1.39 eV to 2.10 eV, ε₁ is negative for one polarisation and positive for another, and that is the widest of several such stretches. But to count as hyperbolic it has to be larger in size than ε₂ in both, and no such range is 0.05 eV wide. Within that stretch it comes nearest at 1.52 eV, where ε is −4.6 + 23i across c and 10 + 12i along c."]}, "run_times": {"this_property": ["r²SCAN single point with independent-particle optics (11 atoms, 360 k-points, 194 bands, k·p interpolation between the k-points): 2.3 min on 4 vCPUs (AMD EPYC)."]}}